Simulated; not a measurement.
{"formula": "TlPbYCl6", "space_group": "P-31c", "property": "relaxed structure and formation energy", "method": {"name": "r²SCAN+rVV10", "program": "dft"}, "notes": ["A learned potential took the relaxation's first steps, and DFT finished it. No distortion of lower symmetry was looked for, except any that an order of spins or orbitals brings, so the crystal may be unstable against one.", "The values with spin–orbit coupling rest on a further run, with no atom moved. All the others leave it out. In our tests on four compounds of Pb, formation energies lay 0.12 eV per atom below measured enthalpies on average without the coupling, and 0.03 below with it.", "The hull is built from a list of measured and predicted phases of these elements, in the same method. Most of those were relaxed by a learned potential and then loosely by DFT, which in a few left the potential's cell as it was.", "In our tests the cohesive energies of 22 transition metals missed by 0.4 eV per atom on average, and a compound carries its elements' errors in proportion.", "Without spin–orbit coupling, which lowers free atoms of Tl, Pb, Bi and Po, the cohesive energy is too high.", "Our list of phases has no other structure of this formula, so none was compared.", "The gap of a halide in r²SCAN+rVV10 is typically 25 to 35% too narrow, by our tests.", "With spin–orbit coupling a gap in r²SCAN+rVV10 is usually too narrow, so it needn't be nearer the real one than the gap without."], "values": {"formation_energy_eV_per_atom": -1.929, "energy_above_hull_meV_per_atom": 56, "cohesive_energy_eV_per_atom": 3.89, "band_gap_eV": 4.42, "gap_is_direct": true, "least_direct_gap_eV": 4.42, "density_g_per_cm3": 4.06, "volume_Å3_per_atom": 32.39, "magnetic_order": "none", "formation_energy_with_spin_orbit_eV_per_atom": -1.873, "band_gap_with_spin_orbit_eV": 3.66, "least_direct_gap_with_spin_orbit_eV": 3.69, "dimensions_of_bonding": 3, "is_polar": false, "nearest_neighbours_Å": {"Y–Cl": 2.64, "Pb–Cl": 2.89, "Tl–Cl": 3.16}, "neighbours": {"Tl": "6 Cl at 3.16 Å [TlCl₆ octahedron, angles 85 to 95°]", "Pb": "6 Cl at 2.89 Å [PbCl₆ octahedron, angles 77 to 95°]", "Y": "6 Cl at 2.64 Å [YCl₆ octahedron, angles 85 to 94°]", "Cl": "1 Y at 2.64 Å, 1 Pb at 2.89 Å and 1 Tl at 3.16 Å"}, "lowest_mixture_of_other_formulas": [{"formula": "TlY2Cl7", "space_group": "P2_1/c", "share_of_atoms": 0.37, "formation_energy_eV_per_atom": -2.433, "structure_is_by_analogy": true}, {"formula": "PbCl2", "space_group": "Pnma", "share_of_atoms": 0.333, "formation_energy_eV_per_atom": -1.464, "structure_is_from": "the Materials Project"}, {"formula": "Tl2YCl5", "space_group": "Pnma", "share_of_atoms": 0.296, "formation_energy_eV_per_atom": -2.012, "structure_is_from": "Alexandria"}], "energy_above_that_mixture_meV_per_atom": 56}, "structure": {"cell": {"a": 7.288, "c": 12.674}, "sites": [["Tl", "2b", 0, 0, 0], ["Pb", "2c", "1/3", "2/3", 0.25], ["Y", "2d", "2/3", "1/3", 0.25], ["Cl", "12i", 0.0252, 0.3822, 0.6303]], "relaxed_in": "r²SCAN+rVV10", "before_relaxation": {"source": "a calculated one from the Alexandria database", "space_group": "P-31c", "cell": {"a": 7.347, "c": 13.499}, "sites": [["Tl", "2b", 0, 0, 0], ["Pb", "2c", "1/3", "2/3", 0.25], ["Y", "2d", "2/3", "1/3", 0.25], ["Cl", "12i", 0.0262, 0.3796, 0.6371]]}}, "notes_on_the_results": {"notes": ["Through its 6 Cl, Tl shares corners with 6 Pb and 6 Y. Through its 6 Cl, Pb shares edges with 3 Y, and corners with 6 Tl. Through its 6 Cl, Y shares edges with 3 Pb, and corners with 6 Tl.", "The formation energy is relative to hcp Tl, fcc Pb, hcp Y (ferromagnetic in r²SCAN+rVV10, unlike the real metal; the moments lower that metal by about 40 meV per Y atom) and Cl₂ molecules.", "No moments survive from a start with parallel spins.", "The band gap is direct, at Γ."], "on_the_method": {"known_error": "On compounds with a large volume per atom in our tests, it missed measured formation enthalpies by 0.06 eV per atom and volumes by 1.7% on average. Its competing phases and elements may have used any of our builds. Put on one zero, their energies agreed within 0.13 meV per atom in nine of ten, but about one magnetic run in fifty ended in another state."}}, "run_times": {"relaxation_and_ground_state": ["The learned potential PET-MAD, first guess at the structure, which DFT may not use (18 atoms): 11 s on 4 vCPUs (Intel Xeon).", "r²SCAN+rVV10 single point (18 atoms, 32 k-points, spin-polarised): 21 s on 16 vCPUs (Intel Xeon).", "r²SCAN+rVV10 single point (18 atoms, 12 k-points): 15 s on 4 vCPUs (Intel Xeon).", "r²SCAN+rVV10 relaxation, 3 runs (18 atoms): from 4 s (75 k-points, 2 steps) to 19 s (32 k-points, 7 steps) on 16 vCPUs, summing to 31 s.", "r²SCAN+rVV10 single point with band energies (18 atoms, 32 k-points, bands at 24 k-points): 10 s on 16 vCPUs (Intel Xeon).", "r²SCAN+rVV10 single point with band energies (18 atoms, 32 k-points, bands at 3 k-points): 21 s on 4 vCPUs (Intel Xeon).", "r²SCAN+rVV10+SOC single point with band energies, 2 runs (18 atoms, 12 k-points): 7 s (bands at 7 k-points) and 8 s (with a search for the band edges over many further k-points) on 16 vCPUs (AMD EPYC).", "Together these used 24 vCPU-minutes."]}}